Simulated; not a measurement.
{"material": "amorphous SiO₂/largely crystalline HfO₂ with an oxide layer of 75% Y and 25% Lu", "family": "dipole layers between amorphous silica and largely crystalline hafnia", "design": {"dopant": "Y", "codopant": "Lu", "share": 25}, "added_cations_1e14_per_cm2": {"Lu": 1.81, "Y": 5.44}, "method": "Learned potentials made this structure. NEP89 quenched the two films, and PET-MAD relaxed them, and then, with every mass set to 25 u, melted the middle of the stack at 5000 K, held it at 3200 K for 4.5 ps, cooled it to 1400 K in 9 ps and then to 100 K, and relaxed it. r²SCAN at 500 eV (PAW, Γ point, dipole correction) then relaxed it for up to 12 steps, towards 0.12 eV/Å. Atoms tagged 0 stayed where the potentials put them, and those tagged 2 moved as one body. The undoped stacks' and crystalline oxides' values were calculated beforehand in the DFT code, with the same PAW files. A threshold shift is the vacuum step of a blank, which is the same stack with a layer of HfO₂, less this stack's.", "check_against_measurements": "This method missed its check: for six elements, differences between mean shifts were 0.32 V off, where 0.25 was allowed and predicting no change gives 0.44. That supports a large change's direction, and not its size. The other quantities are unchecked. No measured shift was compared for Lu. Measured with Y alone, in other stacks: −0.14 V for 0.1 nm of its oxide, and −0.22 V for 0.7 nm (Zheng et al., IEEE Transactions on Electron Devices, 2022).", "limits": "There is no silicon channel, gate metal or fixed charge, and the layer was put at the interface by hand. The potentials have no explicit long-range electrostatics. PET-MAD's energies favour large dipoles more than r²SCAN's do, so it probably exaggerates differences between layers. The slab's free faces can set its gap. The melt's height is fixed by an assumed volume for each oxide, which the added thickness mostly repeats.", "note": "This is one small glass. Its step scatters from glass to glass by 0.6 to 1.2 V, depending on the layer, so only the mean of many is a prediction. A state's shares are as the DFT code divides it among the atoms, and another division would give other shares.", "zero_of_the_shifts": "The blank only adds HfO₂ to HfO₂, which should shift nothing, yet its vacuum step lies 0.26 ± 0.05 V from that of the stack with no layer, for an unknown cause. So the zero of these shifts is unsure by about that much, and those from the blank were mostly more negative than the measured ones.", "threshold_shift_of_all_cells_V": {"mean": -0.288, "standard_error": 0.077, "cells": 128, "mean_from_the_stack_with_no_layer": -0.024}, "r2SCAN": {"vacuum_step_hafnia_less_silica_eV": -1.831, "slab_gap_eV": 3.564, "highest_filled_state_shares": {"Si": 0.0, "O": 0.94, "Hf": 0.02, "Y": 0.03, "Lu": 0.0}, "lowest_empty_state_shares": {"Si": 0.0, "O": 0.43, "Hf": 0.57, "Y": 0.0, "Lu": 0.0}, "threshold_shift_V": 0.565, "largest_force_left_eV_per_angstrom": 0.086, "dopants": {"Lu": {"effective_coordination_number": 4.84, "oxygen_bond_angstrom": 2.16, "share_of_its_oxygens_on_Si": 0.5, "share_of_its_oxygens_on_Hf": 0.4}, "Y": {"effective_coordination_number": 6.24, "oxygen_bond_angstrom": 2.297, "share_of_its_oxygens_on_Si": 0.26, "share_of_its_oxygens_on_Hf": 0.7}}, "Si_O_Si_bridges": 43, "oxygens_on_one_Si": 10, "O_O_bonds": 0}, "structure_from_the_learned_potentials": {"cell_angstrom": [10.5, 10.5, 29.0], "elements": "Si O Si O O O O O O Si O O Si O O O Si O O O Si O O O Si O O O O O Si O Si Si Si Si Si Si O O O O O Si Si O O O Si O O Si O Si Si O O Si O Si O O O O Si O O O O O Si O O O O Hf O O O O Hf O O Hf O Hf Hf O O O O O Hf O Hf O Hf O Hf Hf Hf O Hf O Hf O Hf O Hf O O Hf O O Hf O Hf O O O O O O Hf Hf Hf Hf O O O O Hf O O O O O O O O O Hf O O O O O Y O O Y Y Y O Y O Lu O O Y O O Lu O", "tags": "11010110011110111000000011111010111100011100100100101001100110111001000112222112122212121111211211121212221122211211221112111221122222221111221211111111111111111111", "positions_angstrom": [[8.661, 1.673, 12.021], [8.399, 0.155, 12.691], [9.562, 9.841, 6.719], [0.139, 6.375, 10.96], [8.583, 8.67, 6.111], [9.887, 3.946, 10.956], [10.282, 1.577, 11.713], [3.155, 3.699, 8.274], [9.185, 4.072, 6.014], [2.848, 4.302, 13.214], [2.542, 10.456, 10.538], [0.268, 8.687, 12.197], [7.7, 7.313, 9.764], [2.905, 9.26, 8.006], [3.898, 8.345, 10.154], [5.646, 3.157, 10.254], [2.599, 9.12, 9.605], [1.441, 1.63, 7.709], [7.373, 2.01, 6.193], [2.531, 6.176, 7.724], [7.741, 3.559, 6.645], [5.068, 5.57, 8.003], [2.299, 7.861, 5.783], [6.284, 1.317, 8.465], [3.082, 0.319, 12.032], [1.491, 2.842, 10.034], [8.902, 8.263, 10.39], [3.471, 3.41, 14.455], [2.417, 5.726, 13.74], [8.574, 0.166, 7.735], [4.722, 8.438, 13.393], [7.752, 3.458, 8.3], [4.651, 7.057, 10.754], [6.904, 2.515, 9.419], [4.898, 2.994, 11.728], [7.501, 9.913, 13.92], [7.122, 0.737, 7.208], [2.515, 6.272, 6.106], [0.587, 4.054, 7.729], [4.029, 9.676, 12.633], [3.869, 4.231, 11.959], [3.795, 5.832, 10.068], [2.121, 0.061, 5.805], [1.067, 1.28, 6.14], [9.307, 5.446, 11.039], [4.037, 5.784, 5.629], [10.129, 0.573, 5.806], [1.146, 8.418, 9.766], [3.575, 5.255, 8.558], [0.416, 9.106, 7.23], [5.926, 3.076, 12.948], [7.108, 8.424, 6.809], [8.529, 2.733, 13.233], [5.492, 5.781, 6.443], [1.964, 9.177, 6.68], [8.746, 8.998, 14.529], [6.253, 7.148, 10.487], [1.657, 3.068, 8.446], [7.347, 8.009, 8.369], [0.596, 2.967, 11.371], [8.385, 5.837, 9.726], [6.373, 9.893, 6.65], [4.608, 7.142, 12.395], [1.518, 3.384, 12.66], [10.479, 7.972, 10.796], [0.985, 2.749, 5.431], [1.237, 5.369, 5.558], [7.859, 1.922, 10.624], [6.233, 7.219, 6.177], [6.572, 4.59, 6.117], [0.334, 4.105, 6.128], [6.294, 8.906, 13.559], [5.721, 3.187, 17.929], [2.256, 8.194, 21.748], [0.493, 3.26, 23.563], [4.005, 7.08, 22.035], [5.751, 5.674, 21.549], [0.505, 2.025, 19.944], [5.72, 5.751, 18.713], [7.509, 0.454, 23.5], [5.788, 7.815, 19.142], [4.001, 3.264, 23.562], [0.5, 0.452, 23.506], [3.999, 1.829, 22.037], [3.346, 4.24, 19.417], [0.505, 7.077, 22.042], [9.017, 9.506, 19.297], [7.497, 3.263, 23.559], [7.768, 7.211, 19.873], [7.596, 6.124, 15.301], [4.486, 9.576, 19.278], [0.061, 3.445, 15.166], [9.248, 4.413, 23.136], [9.114, 5.941, 17.476], [0.186, 9.827, 13.744], [2.244, 0.417, 21.552], [9.171, 2.571, 19.176], [1.684, 2.896, 17.194], [9.274, 5.851, 19.467], [2.247, 4.412, 23.137], [2.473, 9.234, 19.584], [5.749, 2.945, 21.741], [0.288, 4.526, 16.78], [3.998, 5.704, 23.503], [0.495, 1.827, 22.034], [4.012, 8.512, 23.563], [5.386, 4.037, 19.605], [0.5, 9.521, 19.573], [5.75, 4.414, 23.131], [7.505, 8.513, 23.561], [5.756, 8.197, 21.74], [9.066, 7.318, 15.837], [0.554, 6.908, 19.934], [9.248, 5.673, 21.556], [2.178, 5.864, 19.195], [7.035, 0.627, 14.869], [9.258, 9.665, 23.132], [9.259, 8.195, 21.748], [2.0, 5.73, 17.225], [0.356, 4.48, 19.023], [7.018, 9.59, 19.455], [0.51, 8.51, 23.569], [5.788, 8.077, 17.294], [5.786, 0.708, 19.184], [2.248, 2.393, 19.006], [7.5, 1.829, 22.03], [5.758, 9.662, 23.132], [9.271, 0.698, 18.268], [9.08, 3.27, 17.312], [5.753, 0.42, 21.549], [7.496, 5.706, 23.508], [7.505, 7.08, 22.036], [4.002, 0.454, 23.505], [2.246, 2.941, 21.751], [9.254, 0.42, 21.545], [2.242, 5.669, 21.553], [5.639, 0.624, 17.261], [4.205, 1.933, 19.91], [2.354, 8.504, 17.696], [4.0, 8.165, 14.822], [0.499, 5.702, 23.513], [2.257, 9.663, 23.137], [7.405, 1.821, 19.929], [9.247, 2.947, 21.743], [8.431, 5.668, 12.34], [1.848, 0.468, 13.127], [3.672, 7.218, 19.86], [5.266, 2.04, 15.512], [0.907, 8.722, 15.193], [7.96, 4.318, 19.456], [1.822, 2.066, 14.919], [0.656, 9.997, 17.138], [8.798, 2.112, 15.419], [0.017, 0.691, 15.312], [7.155, 4.828, 17.139], [2.371, 0.48, 18.432], [7.313, 4.539, 13.637], [0.103, 6.186, 15.46], [3.993, 1.641, 11.852], [4.222, 9.517, 16.716], [3.461, 0.779, 15.615], [9.365, 8.613, 17.513], [2.16, 6.951, 15.372], [7.001, 3.45, 15.487]]}, "structure_after_r2SCAN": {"cell_angstrom": [10.5, 10.5, 29.0], "elements": "Si O Si O O O O O O Si O O Si O O O Si O O O Si O O O Si O O O O O Si O Si Si Si Si Si Si O O O O O Si Si O O O Si O O Si O Si Si O O Si O Si O O O O Si O O O O O Si O O O O Hf O O O O Hf O O Hf O Hf Hf O O O O O Hf O Hf O Hf O Hf Hf Hf O Hf O Hf O Hf O Hf O O Hf O O Hf O Hf O O O O O O Hf Hf Hf Hf O O O O Hf O O O O O O O O O Hf O O O O O Y O O Y Y Y O Y O Lu O O Y O O Lu O", "tags": "11010110011110111000000011111010111100011100100100101001100110111001000112222112122212121111211211121212221122211211221112111221122222221111221211111111111111111111", "positions_angstrom": [[8.593, 1.612, 11.947], [8.349, 0.06, 12.517], [9.562, 9.841, 6.719], [0.124, 6.248, 10.902], [8.583, 8.67, 6.111], [9.77, 3.852, 10.834], [10.209, 1.523, 11.643], [3.155, 3.699, 8.274], [9.185, 4.072, 6.014], [2.723, 4.322, 13.029], [2.469, 10.428, 10.461], [0.317, 8.558, 12.17], [7.707, 7.288, 9.741], [2.905, 9.26, 8.006], [3.956, 8.377, 10.11], [5.612, 3.188, 10.184], [2.603, 9.07, 9.582], [1.441, 1.63, 7.709], [7.373, 2.01, 6.193], [2.531, 6.176, 7.724], [7.741, 3.559, 6.645], [5.068, 5.57, 8.003], [2.299, 7.861, 5.783], [6.284, 1.317, 8.465], [3.009, 0.306, 11.94], [1.471, 2.817, 10.02], [8.943, 8.186, 10.374], [3.344, 3.464, 14.278], [2.294, 5.77, 13.471], [8.574, 0.166, 7.735], [4.65, 8.425, 13.298], [7.752, 3.458, 8.3], [4.661, 7.066, 10.708], [6.879, 2.528, 9.382], [4.803, 2.987, 11.603], [7.434, 9.853, 13.739], [7.122, 0.737, 7.208], [2.515, 6.272, 6.106], [0.587, 4.054, 7.729], [3.949, 9.669, 12.558], [3.726, 4.176, 11.773], [3.778, 5.861, 10.046], [2.121, 0.061, 5.805], [1.067, 1.28, 6.14], [9.258, 5.373, 10.934], [4.037, 5.784, 5.629], [10.129, 0.573, 5.806], [1.195, 8.284, 9.744], [3.575, 5.255, 8.558], [0.416, 9.106, 7.23], [5.785, 3.082, 12.869], [7.108, 8.424, 6.809], [8.401, 2.626, 13.175], [5.492, 5.781, 6.443], [1.964, 9.177, 6.68], [8.666, 8.975, 14.382], [6.267, 7.121, 10.478], [1.657, 3.068, 8.446], [7.347, 8.009, 8.369], [0.496, 2.921, 11.29], [8.364, 5.804, 9.626], [6.373, 9.893, 6.65], [4.551, 7.11, 12.338], [1.378, 3.388, 12.58], [10.516, 7.852, 10.765], [0.985, 2.749, 5.431], [1.237, 5.369, 5.558], [7.788, 1.891, 10.577], [6.233, 7.219, 6.177], [6.572, 4.59, 6.117], [0.334, 4.105, 6.128], [6.234, 8.848, 13.377], [5.788, 3.202, 18.131], [2.141, 8.345, 21.524], [0.378, 3.412, 23.34], [3.89, 7.231, 21.811], [5.635, 5.825, 21.325], [0.395, 2.203, 19.71], [5.666, 5.896, 18.499], [7.394, 0.605, 23.276], [5.66, 8.035, 18.9], [3.886, 3.416, 23.338], [0.384, 0.602, 23.282], [3.884, 1.98, 21.813], [3.174, 4.455, 19.09], [0.39, 7.228, 21.818], [8.833, 9.479, 19.089], [7.382, 3.414, 23.335], [7.723, 7.437, 19.614], [7.426, 6.073, 15.15], [4.326, 9.804, 19.013], [-0.184, 3.485, 14.989], [9.132, 4.564, 22.913], [8.977, 5.975, 17.258], [0.115, 9.876, 13.567], [2.128, 0.568, 21.328], [9.028, 2.57, 18.981], [1.555, 3.026, 16.932], [9.215, 5.954, 19.241], [2.132, 4.563, 22.913], [2.317, 9.425, 19.427], [5.634, 3.096, 21.518], [0.146, 4.622, 16.535], [3.882, 5.855, 23.279], [0.38, 1.978, 21.811], [3.896, 8.663, 23.339], [5.142, 4.319, 19.52], [0.328, 9.715, 19.354], [5.635, 4.565, 22.907], [7.389, 8.664, 23.337], [5.64, 8.348, 21.516], [8.872, 7.309, 15.653], [0.446, 7.106, 19.718], [9.133, 5.824, 21.332], [2.053, 6.129, 18.831], [6.927, 0.575, 14.639], [9.143, 9.816, 22.908], [9.143, 8.346, 21.524], [1.91, 5.836, 16.88], [0.371, 4.736, 18.747], [6.86, 9.81, 19.126], [0.394, 8.661, 23.345], [5.611, 8.271, 17.068], [5.64, 0.993, 18.877], [2.117, 2.558, 18.75], [7.385, 1.98, 21.807], [5.643, 9.813, 22.908], [9.103, 0.749, 17.974], [8.966, 3.355, 17.159], [5.637, 0.571, 21.325], [7.381, 5.857, 23.285], [7.39, 7.231, 21.812], [3.886, 0.605, 23.281], [2.131, 3.092, 21.528], [9.138, 0.571, 21.321], [2.126, 5.82, 21.329], [5.412, 0.856, 16.963], [3.997, 2.1, 19.71], [2.174, 8.521, 17.643], [3.916, 8.191, 14.717], [0.384, 5.853, 23.29], [2.141, 9.814, 22.913], [7.34, 1.856, 19.759], [9.132, 3.098, 21.519], [8.366, 5.6, 12.225], [1.755, 0.512, 12.972], [3.615, 7.384, 19.667], [5.113, 1.995, 14.914], [0.889, 8.852, 15.034], [7.988, 4.413, 19.304], [1.643, 2.147, 14.755], [0.475, 10.038, 16.975], [8.625, 2.033, 15.418], [-0.121, 0.736, 15.126], [7.041, 4.774, 17.041], [2.202, 0.621, 18.161], [7.276, 4.49, 13.563], [-0.061, 6.274, 15.197], [3.969, 1.599, 11.762], [4.001, 9.696, 16.565], [3.298, 0.826, 15.298], [9.226, 8.613, 17.322], [2.029, 7.023, 15.076], [6.795, 3.367, 15.41]]}, "run_times": ["melt and quench of 2 cells with the learned potential PET-MAD, 64 runs (164 atoms): 2,551 to 5,134 s each on 4 vCPUs (AMD EPYC, Intel Xeon).", "r²SCAN relaxation, 128 runs (164 atoms): 140 to 786 s each on 16 vCPUs (AMD EPYC, Intel Xeon).", "HSE06 single point, 4 runs (164 atoms): 558 to 772 s each on 16 vCPUs (AMD EPYC)."]}